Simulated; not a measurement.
{"formula": "UNiSn", "space_group": "F-43m", "property": "magnetic ground state among collinear orders", "method": {"name": "r²SCAN", "program": "dft", "known_error": "On compounds of Ce, Yb and the actinides in our tests, it told rightly whether a magnet has a net moment or is an antiferromagnet in 29 of 41, and gave moments to 30 of 43 that have no magnetic order."}, "notes": ["The moments are spins alone, and a site's is that within a sphere whose radius is about 0.4 of its atom's shortest bond.", "The values with spin–orbit coupling rest on a further run, with no atom moved and the spins started along c. All the others leave it out.", "A partly filled 5f shell has several states in r²SCAN, and a calculation can end in one that is up to 0.1 eV per atom above the lowest, with another gap and another ranking of the magnetic orders. In our tests, r²SCAN's volumes for metals with moments on uranium ran from 4% too small to 7% too large.", "The moments on uranium are the spins alone, without the orbital moment, which opposes the spin and is usually as large or larger. The real moments on uranium, and their order, may be quite different, and in many such metals they vanish.", "The fillings of the 5f orbitals in these states weren't compared, so some of the difference between them may not be a coupling of the spins.", "DFT can miss strong correlation in the 5f bands of uranium, so the real states at the Fermi level may be quite different.", "r²SCAN can give a metal moments that are too large, or that the real one lacks, and can choose the wrong order."], "caution": "Some of these results are doubtful; see the notes after them.", "values": {"magnetic_order": "antiferromagnetic", "kind_of_order_is_decided_in_this_method": true, "net_moment_μB_per_formula_unit": 0.0, "site_moments_μB": {"U": [1.94, -1.94]}, "with_spin_orbit": {"sizes_of_spin_moments_μB": {"U": 1.79}}, "without_it_on_the_same_k_points": {"sizes_of_spin_moments_μB": {"U": 1.94}}, "list_of_orders_from_another_structure_or_filling": [{"order": "the ground state's order (spins opposed in 2/3 of the U–U pairs at 4.53 Å and 1/3 at 6.40 Å)", "energy_meV_per_magnetic_atom": -213}, {"order": "spins opposed in half of the U–U pairs at 4.53 Å and all at 6.40 Å", "energy_meV_per_magnetic_atom": -163}, {"order": "spins opposed in 2/3 of the U–U pairs at 4.53 Å and none at 6.40 Å", "energy_meV_per_magnetic_atom": -148}, {"order": "parallel spins", "energy_meV_per_magnetic_atom": 0}]}, "structure": {"cell": {"a": 6.405}, "sites": [["U", "4a", 0, 0, 0], ["Ni", "4c", 0.25, 0.25, 0.25], ["Sn", "4b", 0.5, 0.5, 0.5]], "relaxed_in": "r²SCAN", "starting_structure": "a measured one from the Crystallography Open Database"}, "measured": ["The measured magnetic order of its U atoms is antiferromagnetic, of type I, with alternating ferromagnetic (001) planes, by neutron diffraction, at low temperature (quoted by Barla et al., Physical Review B, 2005).", "The measured ordered moment of its U atoms is about 1.55 μB, by neutron diffraction (quoted by Barla et al., Physical Review B, 2005). In U the orbital moment opposes the spin and is often the larger, so the measured moment can't be compared with a calculated spin, and any nearness of the two is chance.", "A real order can be non-collinear, or repeat over a longer distance than any of the few arrangements that are calculated.", "An ordered moment that is measured by neutrons includes the orbital part, and in an antiferromagnet is lowered by zero-point fluctuations of the spins, while a calculated one is the spin within a sphere."], "ground_state": {"method": "r²SCAN", "program": "dft", "energy_above_hull_meV_per_atom": 0}, "notes_on_the_results": {"notes": ["By their coarse meshes of k-points, the list's energies can be several meV off.", "Spins are opposed in 2/3 of the U–U pairs at 4.53 Å and in 1/3 at 6.40 Å.", "This is the lowest state found from five collinear starts. The list's distances and energies, per U, are from rougher runs with fewer k-points, on the structure to which parallel spins first relaxed. With the two compared states relaxed and with the full k-points, this state lies 28 meV per U below parallel spins. The list leaves out the state without moments, which lies at +632.", "Parallel spins gain 187 meV per U by a distortion that changes the crystal's symmetry, to which an opposed order led, and the comparison allows for that. Much of that gain may come from another filling of the f orbitals, and not from the atoms' moves.", "In its magnetic order, a distortion strains the crystal by up to 0.3%, which is averaged out in the structure that is given.", "The list is from before parallel spins gained 187 meV per U, so its differences hold much of that gain, and aren't couplings of the spins.", "Spin–orbit coupling takes the ground state's density of states at the Fermi level from 0.17 to 1.13 per eV per atom. So large a change may come from a sharp peak, and is then unreliable."]}}